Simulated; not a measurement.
{"formula": "Zr2CN", "space_group": "R-3m", "property": "electric field gradients and quadrupole couplings", "method": {"name": "r²SCAN", "program": "dft", "known_error": "In our tests on 74 crystals, 83 quadrupole couplings of various elements lay typically 10% from the measured ones, and within 25% four times in five, though small ones can be far off."}, "notes": ["The gradients are for atoms at rest. Vzz is the tensor's principal value of largest size. A coupling is the size of eQVzz/h, for the isotope's tabulated quadrupole moment Q (Stone, IAEA, INDC(NDS)-0833, 2021)."], "caution": "Some of these results are doubtful; see the notes after them.", "values": {"sites": {"Zr": {"Vzz_1e21_V_per_m2": 0.37, "asymmetry": 0.0, "isotope": "91Zr", "quadrupole_coupling_size_MHz": 1.57, "highest_NQR_line_MHz": 0.47}, "C": {"Vzz_1e21_V_per_m2": 0.13, "asymmetry": 0.0}, "N": {"Vzz_1e21_V_per_m2": -0.4, "asymmetry": 0.0, "Vzz_axis": "along c", "isotope": "14N", "quadrupole_coupling_size_MHz": 0.198, "highest_NQR_line_MHz": 0.148}}}, "structure": {"cell": {"a": 3.288, "c": 16.118}, "sites": [["Zr", "6c", 0, 0, 0.2509], ["C", "3a", 0, 0, 0], ["N", "3b", 0, 0, 0.5]], "relaxed_in": "r²SCAN", "starting_structure": "a calculated one from the Materials Project"}, "ground_state": {"method": "r²SCAN", "program": "dft", "energy_above_hull_meV_per_atom": 8, "magnetic_order": "none"}, "notes_on_the_results": {"notes": ["By Löwdin's projections, N's p orbital along the axis of Vzz holds 1.43 electrons, and the two across it 1.42 each on average. These counts move charge from anions to cations, so they compare only between sites with like neighbours, and to about 0.03 electron. In our tests an imbalance of under 0.2 electron followed the gradient poorly.", "At Zr and C, a coarser mesh of k-points may change the gradient by up to a quarter, or by 0.04 × 10²¹ V/m² where it is small.", "The remaining notes are on the crystal's structure and ground state.", "The crystal lies 8 meV per atom above another structure of this formula, one from our own calculations in space group I4_1/amd."]}, "run_times": {"this_property": ["r²SCAN single point with electric field gradients (4 atoms, 19,652 k-points): 13 s on 16 vCPUs (AMD EPYC).", "r²SCAN single point with electric field gradients (4 atoms, 8,000 k-points): 18 s on 4 vCPUs (AMD EPYC).", "r²SCAN single point (4 atoms, 4,000 k-points): 15 s on 4 vCPUs (AMD EPYC).", "Together these used 5.7 vCPU-minutes."]}}